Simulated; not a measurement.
{"formula": "NaTl2Cr3F12", "space_group": "C2/m", "property": "refractive index and optical absorption", "method": {"name": "r²SCAN+U by independent particles, moved to HSE06's gap, without excitons, local fields, phonons or spin–orbit coupling", "program": "dft", "known_error": "We have no test on magnets, and in our tests on 54 other crystals with direct gaps over 1.2 eV, it missed the refractive index measured below the gap by 3% on average."}, "notes": ["In a magnet one shift for all transitions is crude, and those within an ion's own shell, which colour many such crystals, are missing. If p, d or f levels of Tl form a band edge, spin–orbit coupling mixes them, which can brighten a weak or forbidden transition, though not one that parity forbids, and can shrink the spread between polarisations.", "The onsets share the error of HSE06's gap. In our tests on 44 magnetic insulators of 3d metals, HSE06 missed the measured gap, mostly an edge of absorption, by 0.7 eV on average, and was usually too wide.", "The remaining notes are on the crystal's structure and ground state.", "In our tests on five chlorides and bromides, the gap in r²SCAN with a U was up to 1.5 eV too narrow. We have tested no fluoride, whose gap may be several eV too narrow.", "r²SCAN+U can choose the wrong magnetic order, or give one to a crystal that really has none."], "values": {"refractive_index_at_long_wavelengths": 1.6, "electronic_permittivity": 2.57, "refractive_index_at_589_nm": 1.62, "refractive_index_at_589_nm_by_polarisation": {"along b": 1.61, "at 3° from a": 1.61, "nearly perpendicular to the ab plane": 1.64}, "birefringence_at_long_wavelengths": 0.035, "birefringence_at_589_nm": 0.037, "abbe_number": 47, "onset_of_direct_absorption_at_1_per_μm_eV": 5.53, "onset_above_band_gap_eV": 0.66, "onset_of_direct_absorption_at_10_per_μm_eV": 6.66, "direct_absorption_at_589_nm_per_μm": 0, "efficiency_of_an_ideal_solar_cell_0.5_μm_thick_by_direct_absorption_percent": 0.0}, "structure": {"cell": {"a": 12.54, "b": 7.281, "c": 7.064, "beta": 121.93}, "sites": [["Na", "2a", 0, 0, 0], ["Tl", "4i", 0.3422, 0, 0.1091], ["Cr", "2c", 0, 0, 0.5], ["Cr", "4f", 0.25, 0.25, 0.5], ["F", "4i", 0.1118, 0, 0.8094], ["F", "4i", 0.3058, 0, 0.5754], ["F", "8j", 0.0898, 0.1929, 0.458], ["F", "8j", 0.1813, 0.2029, 0.1941]], "relaxed_in": "r²SCAN+U (U = 1 eV on Cr)", "starting_structure": "a calculated one from the Alexandria database"}, "ground_state": {"method": "r²SCAN+U", "program": "dft", "energy_above_hull_meV_per_atom": 6, "magnetic_order": "antiferromagnetic"}, "notes_on_the_results": {"notes": ["Every transition is moved up by 1.60 eV, which makes the least direct gap 4.94 eV, as in HSE06. The band gap in HSE06 is 4.87 eV, and without phonons nothing is absorbed between the two.", "The transition across r²SCAN+U's least direct gap is forbidden or nearly so: its Kane energy 2|p|²/m is under 0.01 eV. The first transition at that point whose mean Kane energy is 1 eV or more lies 3.02 eV higher.", "Direct absorption that is under 1 per μm, but can still matter in a thick piece, begins at the least direct gap of 4.94 eV.", "Some polarisation reaches 1 per μm at 5.43 eV, and at 6.15 eV all of them do, a spread of 0.72 eV. The first polarisation lies at 3° from a and the last nearly perpendicular to the ab plane, 86° apart. In between, the strongest absorption falls back to 1.1 per μm, at 5.50 eV.", "Up to 12 eV, the mean ε₂, smoothed by 0.1 eV, has peaks of 4.1 at 8.9 eV and 3.8 at 10.2 eV.", "The remaining notes are on the crystal's structure and ground state.", "The crystal's relaxation began in space group R-3m with 18 atoms in the primitive cell, and didn't keep that symmetry."]}, "run_times": {"this_property": ["HSE06 single point with band energies (36 atoms, 12 k-points, bands at 8 k-points, spin-polarised): 3.4 min on 16 vCPUs (Intel Xeon).", "r²SCAN+U single point with independent-particle optics (36 atoms, 108 k-points, 305 bands, k·p interpolation between the k-points, spin-polarised): 6.3 min on 16 vCPUs (Intel Xeon).", "r²SCAN+U single point with independent-particle optics (36 atoms, 108 k-points, 1 k-point for the optics, 88 empty bands, spin-polarised): 4.2 min on 16 vCPUs (Intel Xeon).", "Together these used 3.7 vCPU-hours."]}}